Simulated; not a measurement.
{"series": "2 F at the O vacancy of amorphous InGaZnO₄ in a stack of amorphous SiO₂ on amorphous InGaZnO₄, by its depth at interface 1, amorphous InGaZnO₄ under amorphous SiO₂", "what_changes": "its depth, and with it the local bonds and strain, which differ from site to site", "about": "These values are gathered from the members' own records, and the series may have further members that aren't given here. A pair of members is compared in the methods that have both. The methods disagree on it if two put it in opposite orders, each by more than any stated margin, and it's otherwise too close to tell if one is within that margin. Signs are counted likewise. A percentage is null where the mean size is within the margin. Agreement between methods doesn't show that they're right.", "quantities": [{"quantity": "the binding energy against the free atoms or radicals, in eV, with the Fermi level at mid-gap in amorphous InGaZnO₄", "methods_and_checks": ["Plane-wave PAW DFT, with waves that fade out about a cutoff of 510 eV and end at 561, the one k-point (¼, ¼, ¼) and 0.01 eV of Gaussian smearing. The meta-GGA r²SCAN and the screened hybrid HSE06 each relaxed all the atoms, at a fixed lattice. The learned potential PET-MAD proposed the forms. Each defect is in its lowest held charge, and a group such as OH is whole unless a note says otherwise. A layer's band edges are calculated apart, in the same functional on a k-mesh, and lined up by the potential at its inner atoms. They are the bulk material's, and lack a thin layer's confinement, though a monolayer's are those of the lone sheet. A crystal's have r²SCAN's shift from spin–orbit coupling, which nothing else has, and a glass's lie in the tails of its bands. Against 10 measured activation energies of H₂'s reaction with dangling bonds and of the H's loss, with zero-point terms, HSE06 was 0.35 eV off on average (16% of their size). That missed our marks, but beat predicting no change between like cases. The others' mean misses were: HISS 0.36 eV (17%), r²SCAN 0.39 eV (18%). At the Si and Ge of a channel, its barriers counted from H₂ in the gas were on average 0.33 eV too low (21%), and its energies to free an H atom 0.48 eV too high (18%). Some of the measured barriers count from H₂ dissolved in the oxide, which could move that first error by 0.1 eV (6%) either way. Those are all in Si, SiGe, SiC or SiO₂, and no other material's, passivant's or step's energy was checked. r²SCAN's anharmonic X–H stretches were on average 2.6% from 12 measured ones, some of them on free surfaces. That failed our check, as it did no better between like cases than predicting no change. Against 10 measured levels of dangling bonds at Si and SiC under SiO₂, HSE06 was 0.58 eV off on average (28% of the gap). That failed our check, as it did no better between like cases than predicting no change. On Si its +1/0 levels were on average 0.31 eV too low (28%), and its 0/−1 levels 0.13 eV too high (12%). On SiC those of a C adatom over a second-layer C, which may not be the measured centre, were 2.01 eV too high (62%). Against 46 measured levels of main-group defects in bulk crystals, placed in the middle of such stacks' channels, HSE06 gave a value for 43, and was 0.13 eV off on average (7% of the gap). That missed our marks, but beat predicting no change between like cases. Against 24 measured levels of transition metals placed likewise, HSE06 was 0.18 eV off on average (13% of the gap). That passed our check. Against 9 measured levels in insulators, which are less surely assigned, HSE06 gave a value for 7, and was 0.54 eV off on average (8% of the insulator's calculated gap), mostly too low. That missed our marks, but beat predicting no change between like cases. Against 36 measured valence offsets at insulators, HSE06 was 0.73 eV off on average (36% of their size), mostly too low. That missed our marks, but beat predicting no change between like cases. HSE06's isotropic hyperfine couplings were a median of 22% from 9 measured ones. That missed our marks, but beat predicting no change between like cases. For amorphous SiO₂ on amorphous InGaZnO₄, the HSE06 barrier for holes from amorphous InGaZnO₄ into amorphous SiO₂, as a mean over its interfaces, is 0.81 eV (51%) under one laboratory's measurement."], "members": [{"member": "at a depth of 1.3 Å (O123, which was bonded to two In and one Ga)", "note": "At mid-gap HSE06 has the charge +2 when bare, and 0 with the passivant. Bare: In charge +1 the atoms ended in different forms in HSE06 and r²SCAN, so part of their difference is one of structure.", "HSE06": 6.46, "HISS": 6.64, "r²SCAN": 7.78}, {"member": "at a depth of 2.2 Å (O130, which was bonded to one Ga, one In and one Zn)", "note": "At mid-gap HSE06 has the charge +2 when bare, and 0 with the passivant.", "HSE06": 6.87, "HISS": 6.94, "r²SCAN": 8.35}, {"member": "at a depth of 3.3 Å (O178, which was bonded to two Zn, one Ga and one In)", "note": "At mid-gap HSE06 has the charge +2 when bare, and 0 with the passivant. Bare: In HSE06 these atoms have left their sites in the clean stack, by up to 3.6 Å: in charge 0, Ga11 and Zn41. The energies and levels of such a charge include that rearrangement. Bare: In charge +1 the atoms ended in different forms in HSE06 and r²SCAN, so part of their difference is one of structure. Bare: In HSE06's charge +2 and +1 the stack has rebonded well beyond the defect, and an atom over 5 Å away has moved by over 1 Å. Its energy and levels include that rearrangement. With the passivant: In charge 0 the atoms ended in different forms in HSE06 and r²SCAN, so part of their difference is one of structure.", "HSE06": 5.82, "HISS": 6.01, "r²SCAN": 7.23}, {"member": "at a depth of 6.4 Å (O231, which was bonded to one Ga, one In and one Zn)", "note": "At mid-gap HSE06 has the charge +2 when bare, and 0 with the passivant. Bare: In r²SCAN charge +2 lies 0.51 eV lower, by its relaxation alone, once the defect has moved to a site nearby, which isn't counted here. ", "HSE06": 6.73, "HISS": 7.05, "r²SCAN": 8.1}], "agreement": {"margin": 0.05, "all methods": {"on_each_member's_sign": {"agree": 4, "disagree": 0}, "on_each_pair's_order": {"agree": 5, "disagree": 1}}, "HISS against HSE06": {"on_each_member's_sign": {"agree": 4, "disagree": 0}, "on_each_pair's_order": {"agree": 5, "disagree": 1}, "mean_difference": 0.19, "mean_absolute_difference_as_percent_of_the_mean_size": 2.9, "mean_absolute_difference_in_changes_between_members_as_percent_of_their_mean_size": 22.2}, "r²SCAN against HSE06": {"on_each_member's_sign": {"agree": 4, "disagree": 0}, "on_each_pair's_order": {"agree": 6, "disagree": 0}, "mean_difference": 1.39, "mean_absolute_difference_as_percent_of_the_mean_size": 21.6, "mean_absolute_difference_in_changes_between_members_as_percent_of_their_mean_size": 15.2}}}, {"quantity": "the energy that passivation takes up, in eV, with atoms exchanged with their elements and the Fermi level at mid-gap in amorphous InGaZnO₄", "methods_and_checks": ["Plane-wave PAW DFT, with waves that fade out about a cutoff of 510 eV and end at 561, the one k-point (¼, ¼, ¼) and 0.01 eV of Gaussian smearing. The meta-GGA r²SCAN and the screened hybrid HSE06 each relaxed all the atoms, at a fixed lattice. The learned potential PET-MAD proposed the forms. Each defect is in its lowest held charge, and a group such as OH is whole unless a note says otherwise. A layer's band edges are calculated apart, in the same functional on a k-mesh, and lined up by the potential at its inner atoms. They are the bulk material's, and lack a thin layer's confinement, though a monolayer's are those of the lone sheet. A crystal's have r²SCAN's shift from spin–orbit coupling, which nothing else has, and a glass's lie in the tails of its bands. Against 10 measured activation energies of H₂'s reaction with dangling bonds and of the H's loss, with zero-point terms, HSE06 was 0.35 eV off on average (16% of their size). That missed our marks, but beat predicting no change between like cases. The others' mean misses were: HISS 0.36 eV (17%), r²SCAN 0.39 eV (18%). At the Si and Ge of a channel, its barriers counted from H₂ in the gas were on average 0.33 eV too low (21%), and its energies to free an H atom 0.48 eV too high (18%). Some of the measured barriers count from H₂ dissolved in the oxide, which could move that first error by 0.1 eV (6%) either way. Those are all in Si, SiGe, SiC or SiO₂, and no other material's, passivant's or step's energy was checked. r²SCAN's anharmonic X–H stretches were on average 2.6% from 12 measured ones, some of them on free surfaces. That failed our check, as it did no better between like cases than predicting no change. Against 10 measured levels of dangling bonds at Si and SiC under SiO₂, HSE06 was 0.58 eV off on average (28% of the gap). That failed our check, as it did no better between like cases than predicting no change. On Si its +1/0 levels were on average 0.31 eV too low (28%), and its 0/−1 levels 0.13 eV too high (12%). On SiC those of a C adatom over a second-layer C, which may not be the measured centre, were 2.01 eV too high (62%). Against 46 measured levels of main-group defects in bulk crystals, placed in the middle of such stacks' channels, HSE06 gave a value for 43, and was 0.13 eV off on average (7% of the gap). That missed our marks, but beat predicting no change between like cases. Against 24 measured levels of transition metals placed likewise, HSE06 was 0.18 eV off on average (13% of the gap). That passed our check. Against 9 measured levels in insulators, which are less surely assigned, HSE06 gave a value for 7, and was 0.54 eV off on average (8% of the insulator's calculated gap), mostly too low. That missed our marks, but beat predicting no change between like cases. Against 36 measured valence offsets at insulators, HSE06 was 0.73 eV off on average (36% of their size), mostly too low. That missed our marks, but beat predicting no change between like cases. HSE06's isotropic hyperfine couplings were a median of 22% from 9 measured ones. That missed our marks, but beat predicting no change between like cases. For amorphous SiO₂ on amorphous InGaZnO₄, the HSE06 barrier for holes from amorphous InGaZnO₄ into amorphous SiO₂, as a mean over its interfaces, is 0.81 eV (51%) under one laboratory's measurement."], "members": [{"member": "at a depth of 1.3 Å (O123, which was bonded to two In and one Ga)", "note": "At mid-gap HSE06 has the charge +2 when bare, and 0 with the passivant. Bare: In charge +1 the atoms ended in different forms in HSE06 and r²SCAN, so part of their difference is one of structure.", "HSE06": -4.91, "HISS": -5.34, "r²SCAN": -6.07}, {"member": "at a depth of 2.2 Å (O130, which was bonded to one Ga, one In and one Zn)", "note": "At mid-gap HSE06 has the charge +2 when bare, and 0 with the passivant.", "HSE06": -5.32, "HISS": -5.64, "r²SCAN": -6.64}, {"member": "at a depth of 3.3 Å (O178, which was bonded to two Zn, one Ga and one In)", "note": "At mid-gap HSE06 has the charge +2 when bare, and 0 with the passivant. Bare: In HSE06 these atoms have left their sites in the clean stack, by up to 3.6 Å: in charge 0, Ga11 and Zn41. The energies and levels of such a charge include that rearrangement. Bare: In charge +1 the atoms ended in different forms in HSE06 and r²SCAN, so part of their difference is one of structure. Bare: In HSE06's charge +2 and +1 the stack has rebonded well beyond the defect, and an atom over 5 Å away has moved by over 1 Å. Its energy and levels include that rearrangement. With the passivant: In charge 0 the atoms ended in different forms in HSE06 and r²SCAN, so part of their difference is one of structure.", "HSE06": -4.27, "HISS": -4.71, "r²SCAN": -5.52}, {"member": "at a depth of 6.4 Å (O231, which was bonded to one Ga, one In and one Zn)", "note": "At mid-gap HSE06 has the charge +2 when bare, and 0 with the passivant. Bare: In r²SCAN charge +2 lies 0.51 eV lower, by its relaxation alone, once the defect has moved to a site nearby, which isn't counted here. ", "HSE06": -5.18, "HISS": -5.75, "r²SCAN": -6.39}], "agreement": {"margin": 0.05, "all methods": {"on_each_member's_sign": {"agree": 4, "disagree": 0}, "on_each_pair's_order": {"agree": 5, "disagree": 1}}, "HISS against HSE06": {"on_each_member's_sign": {"agree": 4, "disagree": 0}, "on_each_pair's_order": {"agree": 5, "disagree": 1}, "mean_difference": -0.44, "mean_absolute_difference_as_percent_of_the_mean_size": 8.9, "mean_absolute_difference_in_changes_between_members_as_percent_of_their_mean_size": 22.2}, "r²SCAN against HSE06": {"on_each_member's_sign": {"agree": 4, "disagree": 0}, "on_each_pair's_order": {"agree": 6, "disagree": 0}, "mean_difference": -1.23, "mean_absolute_difference_as_percent_of_the_mean_size": 25.1, "mean_absolute_difference_in_changes_between_members_as_percent_of_their_mean_size": 15.2}}}]}